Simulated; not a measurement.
{"formula": "MgZn3Se4", "space_group": "P-43m", "property": "a dopant's or impurity's charge states, levels and formation energy", "of": {"defect": "Ru on Mg's site"}, "series": ["Guests on Mg's site in MgZn3Se4 (P-43m)", "Ru on Mg's site in different crystals"], "results": {"r²SCAN": {"method": {"name": "r²SCAN supercell at one k-point, searched from several starting structures in PBEsol, corrected for its size, and set against HSE06's band edges, with the energies of the states that are stable or nearly so from a larger supercell of 96 atoms", "program": "VASP 6.6.1 for the supercells and the alignment of the band edges, and our DFT code for the host's permittivities, gap in HSE06 and competing phases, with our own scripts for the search, the relaxations and the size correction", "known_error": "As it's run here, against 33 measured levels of 4d and 5d metals on a site (21 in Si or Ge), this method was 0.18 eV off on average, or 14% of the gap (35% at worst), and mostly too high, where guessing mid-gap is 26% off. Any that it didn't find in the gap (5) count as at its edge. That passed our mark. The tests of the method as it's run here weren't blind: the calculation, and our rules for which values count, were refined after results on those cases had been seen, though nothing was fitted to them. Formation energies were checked only for 8 interstitial 3d metals in Si, and were 0.43 eV (16%) from measured ones on average, and mostly too low.", "formation_energies": "They are VASP's, all lowered by 0.06 eV, which is our DFT code's difference from it on single points at a charge of 0, each with its own elements. That is because VASP's PAW files here are lighter."}, "values": {"host_band_gap_in_HSE06_eV": 2.64, "stable_charges": [2, 1, 0, -1], "transition_levels": [{"charges": "+2/+1", "above_valence_band_eV": 0.76, "below_conduction_band_eV": 1.88}, {"charges": "+1/0", "above_valence_band_eV": 1.2, "below_conduction_band_eV": 1.44}, {"charges": "0/-1", "above_valence_band_eV": 2.0, "below_conduction_band_eV": 0.64}], "formation_energy_with_fermi_level_at_valence_band_top_eV": {"+3": 0.9, "+2": 0.35, "+1": 1.11, "0": 2.31, "-1": 4.31, "-2": 7.57}, "formation_energy_with_fermi_level_in_mid_gap_eV": 2.31, "growth_for_these_energies": {"favours_the_defect": "most", "chemical_potentials_from_elements_at_0_K_eV": {"Ru": 0.0, "Mg": -2.16}, "in_equilibrium_with": ["the phases into which the crystal would decompose, in its place", "elemental Ru", "solid RuSe₂ from the Materials Project", "solid MgSe from the Materials Project"]}, "unpaired_electrons": {"+2": 0, "+1": 1, "0": null, "-1": 3}, "capture_of_a_carrier": {"charge_before": 2, "captures": "electron", "zero_phonon_line_eV": 1.88, "relaxation_energy_eV": 0.32, "mean_phonon_energy_meV": 20, "huang_rhys_factor": 16.3, "classical_barrier_to_nonradiative_capture_eV": 1.88, "emission_peak_if_radiative_eV": 1.56, "emission_width_at_300_K_eV": 0.31}}, "bader_charges": {"method": "Bader's partition of r²SCAN's density in our DFT code, on VASP's structures and spins, in units of e. They are usually much smaller than formal charges.", "by_the_cell's_charge": {"+2": {"guest": 0.6, "atom_that_it_replaces": 1.64, "nearest_neighbours": [{"element": "Se", "count": 4, "mean_charge": -0.57, "in_the_perfect_crystal": -1.04}]}, "+1": {"guest": 0.56, "atom_that_it_replaces": 1.64, "nearest_neighbours": [{"element": "Se", "count": 4, "mean_charge": -0.66, "in_the_perfect_crystal": -1.04}]}, "0": {"guest": 0.65, "atom_that_it_replaces": 1.64, "nearest_neighbours": [{"element": "Se", "count": 4, "mean_charge": -0.79, "in_the_perfect_crystal": -1.04}]}, "−1": {"guest": 0.36, "atom_that_it_replaces": 1.64, "nearest_neighbours": [{"element": "Se", "count": 4, "mean_charge": -0.81, "in_the_perfect_crystal": -1.04}]}}}, "second_code": {"method": "Our DFT code repeated the stable states in r²SCAN as single points on VASP's structures and spins, with its own PAW files and its own energies of the elements. It then searched each for a lower electronic state, with the spin free and the atoms held. The structures, the band edges, any change in a larger supercell and any hydrogen-like estimate are taken from the first calculation, so those aren't checked.", "levels_above_valence_band": {"(+2/+1)": {"VASP_eV": 0.76, "dft_eV": 0.74, "difference_as_percent_of_the_gap": -0.6}, "(+1/0)": {"VASP_eV": 1.2, "dft_eV": 1.19, "difference_as_percent_of_the_gap": -0.6}, "(0/−1)": {"VASP_eV": 2.0, "dft_eV": 1.98, "difference_as_percent_of_the_gap": -0.5}}, "formation_energy_from_the_elements_in_mid_gap": {"VASP_eV": 4.53, "dft_eV": 4.47, "difference_as_percent": -1.3}, "search_by_charge": {"+2": "It found no state more than 0.05 eV lower.", "+1": "It found no state more than 0.05 eV lower.", "0": "It found no state more than 0.05 eV lower.", "−1": "It found no state more than 0.05 eV lower."}}, "g0w0": {"method": "Our DFT code ran G₀W₀ from r²SCAN, without spin–orbit coupling, on the host's own cell, with a k-mesh of 3×3×3, and on the defect's closed shells, with the supercell's 48 sites and one k-point. A closed shell's quasiparticle gives the level with the atoms held, and our own code corrects that for the cell's size, taking its charge as a point. VASP's energy of the relaxation that follows is added where an electron leaves, and subtracted where one arrives. A level that takes several electrons at once is the mean of its steps. These levels weren't converged in the cell's size or checked against measurements, and a d or f level can depend strongly on the functional from which G₀W₀ starts.", "host's_gap_eV": 3.07, "levels": {"(+2/+1)": {"r²SCAN's_level_as_percent_of_HSE06's_gap": 29, "G₀W₀'s_level_above_its_valence_band_eV": 0.97, "as_percent_of_its_gap": 32, "steps": [{"from_charge": 2, "to_charge": 1, "G₀W₀'s_level_with_the_atoms_held_eV": 1.18, "r²SCAN's_relaxation_energy_eV": 0.32, "change_in_a_larger_supercell_eV": 0.12}]}}}}, "HSE06": {"method": {"name": "HSE06 supercell at one k-point, with the atoms relaxed from where r²SCAN left them after a search in PBEsol, and corrected for its size, with r²SCAN's changes of energy in a larger supercell of 96 atoms", "program": "Our DFT code, after the semilocal runs in VASP 6.6.1, with our own scripts for the search, the relaxations and the size correction", "known_error": "As it's run here, against 33 measured levels of 4d and 5d metals on a site (21 in Si or Ge), this method was 0.12 eV off on average, or 10% of the gap (32% at worst), and mostly too high, where guessing mid-gap is 26% off. Any that it didn't find in the gap (6) count as at its edge. That passed our mark. The tests of the method as it's run here weren't blind: the calculation, and our rules for which values count, were refined after results on those cases had been seen, though nothing was fitted to them."}, "values": {"host_band_gap_eV": 2.64, "stable_charges": [2, 1, 0, -1], "transition_levels": [{"charges": "+2/+1", "above_valence_band_eV": 0.57, "below_conduction_band_eV": 2.07}, {"charges": "+1/0", "above_valence_band_eV": 0.98, "below_conduction_band_eV": 1.66}, {"charges": "0/-1", "above_valence_band_eV": 1.98, "below_conduction_band_eV": 0.66}], "capture_of_a_carrier": {"charge_before": -1, "captures": "hole", "zero_phonon_line_eV": 1.98, "relaxation_energy_eV": 0.21, "mean_phonon_energy_meV": 23, "huang_rhys_factor": 9.0, "classical_barrier_to_nonradiative_capture_eV": 3.75, "emission_peak_if_radiative_eV": 1.77, "emission_width_at_300_K_eV": 0.25}}}, "DD-RSH-CAM": {"method": {"name": "DD-RSH-CAM supercell at one k-point, with the atoms relaxed from where r²SCAN left them after a search in PBEsol, and corrected for its size, with r²SCAN's changes of energy in a larger supercell of 96 atoms", "program": "Our DFT code, after the semilocal runs in VASP 6.6.1, with our own scripts for the search, the relaxations and the size correction", "known_error": "As it's run here, against 31 measured levels of 4d and 5d metals on a site (21 in Si or Ge), this method was 0.17 eV off on average, or 13% of the gap (32% at worst), and mostly too high, where guessing mid-gap is 25% off. Any that it didn't find in the gap (6) count as at its edge. That passed our mark. It gave no value for 2 more. The tests of the method as it's run here weren't blind: the calculation, and our rules for which values count, were refined after results on those cases had been seen, though nothing was fitted to them."}, "values": {"host_band_gap_eV": 3.37, "stable_charges": [2, 1, 0, -1], "transition_levels": [{"charges": "+2/+1", "above_valence_band_eV": 0.69, "below_conduction_band_eV": 2.68}, {"charges": "+1/0", "above_valence_band_eV": 0.81, "below_conduction_band_eV": 2.56}, {"charges": "0/-1", "above_valence_band_eV": 2.48, "below_conduction_band_eV": 0.89}], "capture_of_a_carrier": {"charge_before": -1, "captures": "hole", "zero_phonon_line_eV": 2.48, "relaxation_energy_eV": 0.21, "mean_phonon_energy_meV": 26, "huang_rhys_factor": 7.9, "classical_barrier_to_nonradiative_capture_eV": 6.3, "emission_peak_if_radiative_eV": 2.27, "emission_width_at_300_K_eV": 0.25}}}}, "agreement": "The functionals r²SCAN, HSE06 and DD-RSH-CAM agree that this defect can turn positive (a donor level) or negative (an acceptor level), and that it is stable at a charge of +2, +1, 0 and −1. A level counts here however deep it is, and needn't dope the crystal. Of the levels that can be compared, (+1/0) differs most: r²SCAN, HSE06 and DD-RSH-CAM put it 45%, 37% and 24% of the way up their gaps, and differ by 21% of the gap. These results aren't independent: the hybrids start from r²SCAN's structures and spins, or from each other's, and try no other charge, and r²SCAN takes HSE06's band edges.", "formation_energy_from_the_elements_in_mid_gap": {"about": "The guest comes from its element at 0 K, and any atom that it replaces returns to its own, so no compound limits their chemical potentials. The Fermi level is in the middle of HSE06's gap, and each method has its own lowest charge there. The elements have r²SCAN's structures and magnetic orders in each method, but for weak moments and moves worth under 0.05 eV, and any change that r²SCAN found in a larger supercell is added in each. Unless it's noted otherwise, the r²SCAN and rev-vdW-DF2 values are VASP's, shifted by our DFT code's difference from it on single points in r²SCAN. The HSE06 value comes from the same code and supercells as its levels, with no dispersion forces. The rev-vdW-DF2 value comes from single points in VASP on r²SCAN's structures and spins, at each charge within 0.5 eV of the lowest in r²SCAN. HSE06's and rev-vdW-DF2's formation energies haven't been checked against measurements. The charge in mid-gap is 0 in r²SCAN, 0 in HSE06, +1 in rev-vdW-DF2. HSE06's value rests on elemental Ru, and a hybrid is poorly suited to a metal with partly filled d bands.", "r²SCAN": {"program": "VASP, shifted towards our DFT code", "charge": 0, "energy_eV": 4.47}, "HSE06": {"program": "our DFT code", "charge": 0, "energy_eV": 3.8, "by_charge_with_fermi_level_at_valence_band_top_eV": {"+2": 2.25, "+1": 2.82, "0": 3.8, "−1": 5.78}}, "rev-vdW-DF2": {"program": "VASP, shifted towards our DFT code", "charge": 1, "energy_eV": 4.59}, "agreement": {"on_the_sign": "they agree", "spread_eV": 0.79, "spread_as_percent_of_the_mean_size": 18}}, "explaining_quantities": {"about": "These are for the first supercell, and the charges that came out stable, except those whose energy is only an estimate. Each functional relaxes from the last one's structure, and stops once it's predicted to gain under 8 meV more (16 in r²SCAN, after its first step), so distances may be a few hundredths of an Å off its own minimum, or still the last one's. One k-point can split bonds that should be equal, by as much as 6% for a soft centre in a narrow gap, and so a splitting of that size doesn't show a real distortion. A guest's move off its site may be false too. Orbitals are Kohn–Sham ones at the supercell's one k-point, which misses the band edges, and count from that functional's own valence-band top with no correction for the cell's charge, so they aren't transition levels. The nearest atoms needn't all be bonded.", "host_band_edges_on_r²SCAN's_structure_with_the_mean_potentials_aligned": {"r²SCAN": {"valence_band_top_eV": 0.0, "conduction_band_bottom_eV": 2.12}, "HSE06": {"valence_band_top_eV": -0.35, "conduction_band_bottom_eV": 2.29}}, "host_static_permittivity_in_r²SCAN_principal_values": [8.8, 8.8, 8.8], "r²SCAN": {"moments_and_shares": "within VASP's atomic spheres", "nearest_atoms_of_the_replaced_atom_Å": {"Se": [2.54, 2.54, 2.54, 2.54]}, "by_charge": {"+2": {"nearest_atoms_Å": {"Se": [2.4, 2.39, 2.4, 2.4]}, "guest_off_its_site_Å": 0.02, "largest_move_of_a_host_atom_Å": 0.16, "the_cell's_moment_μB": 0, "highest_filled_orbital": {"eV": -0.23, "percent_on_the_guest": 50}, "lowest_empty_orbital": {"eV": 0.93, "percent_on_the_guest": 61}}, "+1": {"nearest_atoms_Å": {"Se": [2.41, 2.41, 2.43, 2.43]}, "guest_off_its_site_Å": 0.12, "largest_move_of_a_host_atom_Å": 0.2, "the_cell's_moment_μB": 1, "moment_on_the_guest_μB": 0.69, "highest_filled_orbital": {"eV": 0.58, "percent_on_the_guest": 54}, "lowest_empty_orbital": {"eV": 1.23, "percent_on_the_guest": 63}}, "0": {"is_settled": false, "nearest_atoms_Å": {"Se": [2.53, 2.54, 2.54, 2.54]}, "guest_off_its_site_Å": 0.0, "largest_move_of_a_host_atom_Å": 0.02, "the_cell's_moment_μB": 4, "moment_on_the_guest_μB": 2.9, "highest_filled_orbital": {"eV": 0.82, "percent_on_the_guest": 82}, "lowest_empty_orbital": {"eV": 1.41, "percent_on_the_guest": 86}}, "-1": {"nearest_atoms_Å": {"Se": [2.54, 2.54, 2.54, 2.54]}, "guest_off_its_site_Å": 0.01, "largest_move_of_a_host_atom_Å": 0.04, "the_cell's_moment_μB": 3, "moment_on_the_guest_μB": 2.28, "highest_filled_orbital": {"eV": 1.73, "percent_on_the_guest": 87}, "lowest_empty_orbital": {"eV": 3.24, "percent_on_the_guest": 67}}}}, "HSE06": {"moments_and_shares": "Hirshfeld's and Voronoi's, in our DFT code", "nearest_atoms_of_the_replaced_atom_Å": {"Se": [2.54, 2.54, 2.54, 2.54]}, "by_charge": {"+2": {"nearest_atoms_Å": {"Se": [2.36, 2.36, 2.37, 2.37]}, "guest_off_its_site_Å": 0.02, "largest_move_of_a_host_atom_Å": 0.19, "the_cell's_moment_μB": 0, "highest_filled_orbital": {"eV": -0.42, "percent_on_the_guest": 21}, "lowest_empty_orbital": {"eV": 1.56, "percent_on_the_guest": 46}}, "+1": {"nearest_atoms_Å": {"Se": [2.39, 2.39, 2.41, 2.42]}, "guest_off_its_site_Å": 0.14, "largest_move_of_a_host_atom_Å": 0.23, "the_cell's_moment_μB": 1, "moment_on_the_guest_μB": 0.71, "highest_filled_orbital": {"eV": 0.38, "percent_on_the_guest": 34}, "lowest_empty_orbital": {"eV": 1.91, "percent_on_the_guest": 50}}, "0": {"nearest_atoms_Å": {"Se": [2.54, 2.54, 2.54, 2.54]}, "guest_off_its_site_Å": 0.0, "largest_move_of_a_host_atom_Å": 0.02, "the_cell's_moment_μB": 4, "moment_on_the_guest_μB": 3.03, "highest_filled_orbital": {"eV": 0.34, "percent_on_the_guest": 31}, "lowest_empty_orbital": {"eV": 2.34, "percent_on_the_guest": 76}}, "-1": {"nearest_atoms_Å": {"Se": [2.51, 2.52, 2.52, 2.52]}, "guest_off_its_site_Å": 0.0, "largest_move_of_a_host_atom_Å": 0.05, "the_cell's_moment_μB": 3, "moment_on_the_guest_μB": 2.33, "highest_filled_orbital": {"eV": 1.38, "percent_on_the_guest": 74}, "lowest_empty_orbital": {"eV": 3.99, "percent_on_the_guest": 29}}}}, "DD-RSH-CAM": {"moments_and_shares": "Hirshfeld's and Voronoi's, in our DFT code", "nearest_atoms_of_the_replaced_atom_Å": {"Se": [2.53, 2.53, 2.53, 2.53]}, "by_charge": {"+2": {"nearest_atoms_Å": {"Se": [2.35, 2.35, 2.35, 2.36]}, "guest_off_its_site_Å": 0.02, "largest_move_of_a_host_atom_Å": 0.19, "the_cell's_moment_μB": 0, "highest_filled_orbital": {"eV": -0.49, "percent_on_the_guest": 6}, "lowest_empty_orbital": {"eV": 2.17, "percent_on_the_guest": 46}}, "+1": {"nearest_atoms_Å": {"Se": [2.4, 2.4, 2.42, 2.43]}, "guest_off_its_site_Å": 0.14, "largest_move_of_a_host_atom_Å": 0.21, "the_cell's_moment_μB": 1, "moment_on_the_guest_μB": 0.81, "highest_filled_orbital": {"eV": 0.16, "percent_on_the_guest": 26}, "lowest_empty_orbital": {"eV": 2.47, "percent_on_the_guest": 49}}, "0": {"nearest_atoms_Å": {"Se": [2.57, 2.57, 2.57, 2.57]}, "guest_off_its_site_Å": 0.0, "largest_move_of_a_host_atom_Å": 0.05, "the_cell's_moment_μB": 4, "moment_on_the_guest_μB": 3.22, "highest_filled_orbital": {"eV": 0.12, "percent_on_the_guest": 21}, "lowest_empty_orbital": {"eV": 3.33, "percent_on_the_guest": 75}}, "-1": {"nearest_atoms_Å": {"Se": [2.55, 2.55, 2.55, 2.55]}, "guest_off_its_site_Å": 0.01, "largest_move_of_a_host_atom_Å": 0.04, "the_cell's_moment_μB": 3, "moment_on_the_guest_μB": 2.48, "highest_filled_orbital": {"eV": 1.32, "percent_on_the_guest": 74}, "lowest_empty_orbital": {"eV": 4.85, "percent_on_the_guest": 12}}}}}, "structure": {"host": {"relaxed_in": "r²SCAN", "relaxed_by": "our DFT code", "cell": {"a": 5.738}, "sites": [["Mg", "1a", 0, 0, 0], ["Zn", "3c", 0, 0.5, 0.5], ["Se", "4e", 0.2562, 0.2562, 0.2562]], "starting_structure": "an ordered model of a disordered alloy, made by putting other elements into a structure from the Materials Project or the Crystallography Open Database and relaxing it with the learned potential PET-OMat"}, "defect_in_r²SCAN": {"supercell_vectors_Å": [[-5.738, -5.738, 5.738], [-5.738, 5.738, 5.738], [-5.738, 0.0, -11.475]], "the_16_nearest_atoms_from_the_guest_by_charge_Å": {"+2": [["Se", 1.39, 1.38, 1.38], ["Se", -1.39, 1.38, -1.39], ["Se", 1.39, -1.38, -1.38], ["Se", -1.39, -1.39, 1.39], ["Zn", -2.87, -2.88, -0.1], ["Zn", 2.88, -2.88, 0.09], ["Zn", -0.09, -2.89, -2.88], ["Zn", 0.1, -2.9, 2.88], ["Zn", -2.88, 0.06, 2.9], ["Zn", -0.06, 2.88, 2.9], ["Zn", -2.9, 2.88, 0.07], ["Zn", 2.89, 0.06, -2.9], ["Zn", 0.07, 2.87, -2.92], ["Zn", 2.91, 2.88, -0.08], ["Zn", 2.91, -0.11, 2.9], ["Zn", -2.9, -0.11, -2.9]], "+1": [["Se", 1.35, 1.46, 1.36], ["Se", -1.36, 1.46, -1.35], ["Se", -1.49, -1.21, 1.48], ["Se", 1.49, -1.22, -1.48], ["Zn", -0.03, -2.7, -2.87], ["Zn", 0.03, -2.7, 2.87], ["Zn", 2.87, -2.7, 0.04], ["Zn", -2.87, -2.69, -0.03], ["Zn", -2.87, 0.07, -2.85], ["Zn", 2.87, 0.06, 2.86], ["Zn", 0.04, 2.95, -2.85], ["Zn", 2.84, 2.96, -0.04], ["Zn", -0.04, 2.95, 2.86], ["Zn", -2.85, 2.96, 0.04], ["Zn", 2.94, 0.18, -2.94], ["Zn", -2.94, 0.19, 2.94]], "0, not settled": [["Se", 1.46, 1.47, 1.45], ["Se", -1.46, 1.47, -1.46], ["Se", 1.45, -1.48, -1.45], ["Se", -1.45, -1.49, 1.45], ["Zn", -2.86, -0.01, 2.86], ["Zn", 2.86, -0.01, 2.86], ["Zn", -2.86, -0.01, -2.86], ["Zn", 0.0, 2.86, 2.87], ["Zn", 2.86, -0.01, -2.86], ["Zn", 0.01, 2.86, -2.87], ["Zn", -2.87, 2.86, 0.0], ["Zn", 2.88, 2.86, -0.01], ["Zn", -2.87, -2.88, 0.0], ["Zn", 0.0, -2.88, 2.87], ["Zn", 2.87, -2.88, 0.0], ["Zn", 0.0, -2.88, -2.87]], "-1": [["Se", 1.46, -1.47, -1.46], ["Se", 1.46, 1.46, 1.47], ["Se", -1.47, 1.46, -1.47], ["Se", -1.47, -1.47, 1.46], ["Zn", 2.84, 2.84, 0.02], ["Zn", -2.85, 2.84, -0.02], ["Zn", -0.02, 2.85, -2.85], ["Zn", 0.01, 2.84, 2.85], ["Zn", 2.84, 0.01, 2.86], ["Zn", -2.85, 0.01, -2.85], ["Zn", 2.85, -0.03, -2.85], ["Zn", -2.86, -0.04, 2.86], ["Zn", 0.03, -2.86, -2.85], ["Zn", 2.85, -2.87, -0.02], ["Zn", -2.85, -2.87, 0.03], ["Zn", -0.04, -2.86, 2.86]]}}}, "notes": {"on all the methods": ["Charges from +4 to −4 were calculated, in a supercell of 48 atoms whose images lie 9.9 Å apart. There, at one mean-value k-point, away from Γ, VASP relaxed 66 defect structures with PBEsol, and then, with r²SCAN, the best at each charge that the defect held. A relaxation stops, often at its first step in the second functional, once it is predicted to gain under 4 meV more in the first or 8 meV in the second (16 after its first step), and that gain is counted. One that runs out of steps may have up to 50 meV left. The size correction (after Kumagai and Oba) uses a static permittivity of 8.8. Of the structures in PBEsol, 24 began from random distortions, at charges of +2, +1, 0 and −1. Where PBEsol left other forms near the best there, the lowest few were relaxed in r²SCAN too. Last, five in PBEsol began from the best structure of a nearby charge. That stage found no clearly lower state that is counted.", "An electron that might trap itself beside it wasn't sought.", "Only the nearest neighbours are listed, so longer bonds may be left out.", "Every value leaves out spin–orbit coupling, which in r²SCAN narrows the host's gap by 0.12 eV (6%).", "The host was relaxed with its symmetry kept. On a coarser k-mesh that both codes took, VASP's gap with the supercell's PAW files differs from our DFT code's in HSE06 by −0.017 eV (−0.7%), and in DD-RSH-CAM by −0.040 eV (−1.2%).", "DD-RSH-CAM's share of exact exchange comes from the electronic permittivity in r²SCAN, and wasn't made self-consistent. Fitted to the screening in the random-phase approximation on r²SCAN's bands, its inverse range is 1.21 Å⁻¹.", "The search can still miss a lower structure. In 91 settled defects of a random sample, twelve further random starting structures at each charge that they held lowered the least energy at some Fermi level by over 0.1 eV in 11, in r²SCAN's first supercell. The median of those falls was 0.4 eV (17% of the gap), and the largest 1.9 eV. Counting unstable charges too, 27 of 424 states fell by over 0.1 eV. This record's values include no such further random structures.", "To scale any error here, 0.1 eV is 3.8% of this crystal's gap in HSE06. The tests and other runs of ours that the methods' notes cite mostly used earlier builds of the programs."], "on r²SCAN": ["Aligned by the mean electrostatic potential, HSE06's valence-band top lies 0.35 eV below r²SCAN's, and its conduction-band bottom 0.17 eV above r²SCAN's, whose gap is 2.12 eV with the supercell's settings. Unless it is said below, a deep level stays put while those edges move, so its depth changes by that edge's shift.", "With r²SCAN, VASP also relaxed the states that are stable or nearly so in a larger supercell, of 96 atoms whose images lie 14.1 Å apart, and corrected them likewise. That changed their energies by −0.11 eV at +2, 0.00 eV at +1, −0.02 eV at 0 and −0.05 eV at −1. The results include those changes, while the structures and the relaxation that follows a capture are the first cell's. Any other charge takes the change of the nearest one that was repeated. Counting from the valence-band top, the first cell alone gave (+2/+1) at 0.65 eV; (+1/0) at 1.22 eV; (0/−1) at 2.03 eV. A still larger cell might move (+2/+1) by up to as much again, either way.", "At a charge of 0, with four unpaired electrons and 85% of the atoms' spin on one Ru, it has 4 Se at 2.54 Å, where Mg had 4 Se at 2.55 Å. At a charge of −1, with three unpaired electrons and 90% of the atoms' spin on one Ru, it has 4 Se at 2.54 Å, where Mg had 4 Se at 2.55 Å. At a charge of +1, with one unpaired electron and 81% of the atoms' spin on one Ru, it has 4 Se at 2.42 Å, where Mg had 4 Se at 2.55 Å. At a charge of +2, it has 4 Se at 2.40 Å, where Mg had 4 Se at 2.55 Å.", "These energies put the crystal 14 meV per atom above its competing phases of other formulas, which is within the functional's error, so it is taken as level with them, which narrows the chemical potentials' range or fixes them.", "At a charge of +2 the defect can capture an electron from the conduction-band bottom, which frees 1.88 eV. The atoms then move, by 3.6 amu^½ Å in mass-weighted distance, and give 0.32 eV to phonons, so the emission peaks at 1.56 eV. Of that relaxation, 0.08 eV is the correction for the cell's size, mostly for the ions' polarisation beyond it. The motion and its forces are only those within the cell. By the forces that set off that motion, the phonons' mean energy is 20 meV, and so the Huang–Rhys factor is 16. That makes the band 0.19 eV wide at half its height in the cold, and 0.31 eV at 300 K. The two states' parabolas cross 1.9 eV up, which is the classical barrier to capture without light. Any error in HSE06's gap passes into these energies. Stiff modes rule the phonons' mean energy, so the Huang–Rhys factor is a lower bound. This isn't the light of a transition within Ru's own d or f shells, which wasn't calculated. In our tests of an earlier version of this method in GaN, emission peaks were 0.15 to 0.9 eV too low, or 4 to 26% of its gap.", "Where Ru has a partly filled d or f shell, its levels are less sure, since r²SCAN misplaces such a shell. The spin isn't settled, since in the first supercell, with two unpaired electrons the charge of 0 lies only about 0.06 eV higher than with four.", "With the Fermi level at the valence-band top, the formation energy is 1.80 eV at a charge of +4, 11.44 eV at −3 and 16.09 eV at −4. By these runs those charges are never stable, and in a larger cell the defect may not keep them.", "The size correction reaches 1.7 eV in the first supercell, so the energy at a charge of +3 is less sure. HSE06 often makes so wide a gap too narrow, by a few tenths of an eV or, in the widest, by over 2 eV, so levels may lie further from one edge or both than is given, and one just inside the true gap may be missed. The edges' error also passes into the formation energies of charged states, and of those with a shallow or localised carrier.", "The chemical potentials rest on energies at 0 K in r²SCAN, by our DFT code, of the elements, the host and any competing phases, each relaxed within its symmetry and searched for lower magnetic states in small cells. Those phases were picked from lists of known and predicted crystals by earlier calculations and learned potentials' estimates, so one may have been missed. Unmeasured cells that seem to be only the host with a little of the guest weren't counted."], "on HSE06": ["Our DFT code then relaxed the perfect cell and ten of the defect's structures in HSE06, on the same lattice. The perfect cell's atoms hardly moved. The valence-band top and the gap of 2.64 eV are HSE06's by our DFT code for the crystal's own cell, whose atoms were relaxed likewise, but on a k-mesh and with its symmetry kept. That hardly changed the gap.", "At each structure's end our DFT code searched for a lower electronic state, with the net spin free. The atoms were held in that search, so it can miss a state that is lower only once they have moved. For the states that count it found none more than 0.03 eV lower.", "With r²SCAN, VASP also relaxed the states that are stable or nearly so in a larger supercell, of 96 atoms whose images lie 14.1 Å apart, and corrected them likewise. That changed their energies by −0.11 eV at +2, 0.00 eV at +1, −0.02 eV at 0 and −0.05 eV at −1. HSE06 wasn't run in that cell, and its energies at those charges are given the same changes. A still larger cell might move a level by up to as much again, either way. Any other charge takes the change of the nearest one that was repeated.", "As the Fermi level rises through the gap, the defect's charge goes from +2 to +1, then 0, then −1. (+2/+1) lies 0.57 eV above the valence-band top and 2.07 eV below the conduction-band bottom. (+1/0) lies 0.98 eV above the valence-band top and 1.66 eV below the conduction-band bottom. (0/−1) lies 1.98 eV above the valence-band top and 0.66 eV below the conduction-band bottom.", "Counting from the valence-band top, the study from r²SCAN's energies, in the same gap, has (+2/+1) at 0.76 eV; (+1/0) at 1.20 eV; (0/−1) at 2.00 eV.", "At a charge of 0, with four unpaired electrons and 76% of the atoms' spin on one Ru, it has 4 Se at 2.54 Å, where Mg had 4 Se at 2.55 Å. At a charge of +1, with one unpaired electron and 71% of the atoms' spin on one Ru, it has 4 Se at 2.39 to 2.42 Å, where Mg had 4 Se at 2.55 Å. At a charge of −1, with three unpaired electrons and 78% of the atoms' spin on one Ru, it has 4 Se at 2.52 Å, where Mg had 4 Se at 2.55 Å. At a charge of +2, it has 4 Se at 2.36 Å, where Mg had 4 Se at 2.55 Å.", "The defect's own relaxation in HSE06 gained 0.05 eV at +4, 0.06 eV at +3, 0.04 eV at +2, 0.01 eV at +1, 0.00 eV at 0, 0.01 eV at −1, 0.02 eV at −2, 0.02 eV at −3 and 0.03 eV at −4.", "At a charge of −1 the defect can capture a hole from the valence-band top, which frees 1.98 eV. The atoms then move, by 1.6 amu^½ Å in mass-weighted distance, and give 0.21 eV to phonons, so the emission peaks at 1.77 eV. Of that relaxation, 0.11 eV is the correction for the cell's size, mostly for the ions' polarisation beyond it. The motion and its forces are only those within the cell. By the forces that set off that motion, the phonons' mean energy is 23 meV, and so the Huang–Rhys factor is 9.0. That makes the band 0.16 eV wide at half its height in the cold, and 0.25 eV at 300 K. The two states' parabolas cross 3.7 eV up, which is the classical barrier to capture without light. Any error in HSE06's gap passes into these energies. Stiff modes rule the phonons' mean energy, so the Huang–Rhys factor is a lower bound. This isn't the light of a transition within Ru's own d or f shells, which wasn't calculated. This hybrid's light, as it's calculated here, wasn't checked against measurement.", "Where Ru has a partly filled d or f shell, its levels are less sure, since its starting structures and spins come from semilocal functionals, and a hybrid too can misplace such a shell.", "HSE06 often makes so wide a gap too narrow, by a few tenths of an eV or, in the widest, by over 2 eV, so levels may lie further from one edge or both than is given, and one just inside the true gap may be missed."], "on DD-RSH-CAM": ["Our DFT code then relaxed the perfect cell and ten of the defect's structures in DD-RSH-CAM, on the same lattice. The perfect cell's atoms moved by up to 0.02 Å, which gained 0.03 eV, and the defect's structures were given the same moves beforehand. The valence-band top and the gap of 3.37 eV are DD-RSH-CAM's by our DFT code for the crystal's own cell, whose atoms were relaxed likewise, but on a k-mesh and with its symmetry kept. That widened the gap by 0.01 eV. DD-RSH-CAM's share of exact exchange falls from 100% at short range to 17% at long range, which is the inverse of the crystal's electronic permittivity, and is half way between at 0.4 Å.", "At each structure's end our DFT code searched for a lower electronic state, with the net spin free. The atoms were held in that search, so it can miss a state that is lower only once they have moved. For the states that count it found none more than 0.03 eV lower.", "With r²SCAN, VASP also relaxed the states that are stable or nearly so in a larger supercell, of 96 atoms whose images lie 14.1 Å apart, and corrected them likewise. That changed their energies by −0.11 eV at +2, 0.00 eV at +1, −0.02 eV at 0 and −0.05 eV at −1. DD-RSH-CAM wasn't run in that cell, and its energies at those charges are given the same changes. A still larger cell might move a level by up to as much again, either way. Any other charge takes the change of the nearest one that was repeated.", "As the Fermi level rises through the gap, the defect's charge goes from +2 to +1, then 0, then −1. (+2/+1) lies 0.69 eV above the valence-band top and 2.68 eV below the conduction-band bottom. (+1/0) lies 0.81 eV above the valence-band top and 2.56 eV below the conduction-band bottom. (0/−1) lies 2.48 eV above the valence-band top and 0.89 eV below the conduction-band bottom.", "Counting from the valence-band top, the study from r²SCAN's energies, in HSE06's gap of 2.6 eV, has (+2/+1) at 0.76 eV; (+1/0) at 1.20 eV; (0/−1) at 2.00 eV. That puts (+2/+1) 1.88 eV, (+1/0) 1.44 eV and (0/−1) 0.64 eV below HSE06's conduction-band bottom.", "At a charge of 0, with four unpaired electrons and 81% of the atoms' spin on one Ru, it has 4 Se at 2.57 Å, where Mg had 4 Se at 2.53 Å. At a charge of +1, with one unpaired electron and 79% of the atoms' spin on one Ru, it has 4 Se at 2.40 to 2.43 Å, where Mg had 4 Se at 2.53 Å. At a charge of −1, with three unpaired electrons and 83% of the atoms' spin on one Ru, it has 4 Se at 2.55 Å, where Mg had 4 Se at 2.53 Å. At a charge of +2, it has 4 Se at 2.35 Å, where Mg had 4 Se at 2.53 Å.", "The defect's own relaxation in DD-RSH-CAM gained 0.06 eV at +4, 0.06 eV at +3, 0.04 eV at +2, 0.00 eV at +1, 0.02 eV at 0, 0.01 eV at −1, 0.02 eV at −2, 0.04 eV at −3 and 0.04 eV at −4.", "At a charge of −1 the defect can capture a hole from the valence-band top, which frees 2.48 eV. The atoms then move, by 1.6 amu^½ Å in mass-weighted distance, and give 0.21 eV to phonons, so the emission peaks at 2.27 eV. Of that relaxation, 0.12 eV is the correction for the cell's size, mostly for the ions' polarisation beyond it. The motion and its forces are only those within the cell. By the forces that set off that motion, the phonons' mean energy is 26 meV, and so the Huang–Rhys factor is 7.9. That makes the band 0.17 eV wide at half its height in the cold, and 0.25 eV at 300 K. The two states' parabolas cross 6.3 eV up, which is the classical barrier to capture without light. Any error in DD-RSH-CAM's gap passes into these energies. Stiff modes rule the phonons' mean energy, so the Huang–Rhys factor is a lower bound. This isn't the light of a transition within Ru's own d or f shells, which wasn't calculated. This hybrid's light, as it's calculated here, wasn't checked against measurement.", "Where Ru has a partly filled d or f shell, its levels are less sure, since its starting structures and spins come from semilocal functionals, and a hybrid too can misplace such a shell.", "The charge +1 is stable by only 0.06 eV, which is within this method's error, so it may not be stable at all."]}, "run_times": ["HSE06 single point, with a search for lower states, in our DFT code, 2 runs (48 atoms): 452 to 537 s each on 8 vCPUs (AMD EPYC, Intel Xeon).", "HSE06 relaxation, with a search for lower states, in our DFT code, 11 runs (48 atoms): 89 to 1,470 s each on 8 vCPUs (AMD EPYC, Intel Xeon).", "HSE06 band edges of the host in our DFT code, 2 runs (8 atoms): 18 to 49 s each on 16 vCPUs (Intel Xeon).", "HSE06 relaxation of the host's own cell in our DFT code (8 atoms): 14 s on 8 vCPUs (AMD EPYC).", "DD-RSH-CAM single point, with a search for lower states, in our DFT code, 2 runs (48 atoms): 459 to 1,912 s each on 8 vCPUs (Intel Xeon).", "DD-RSH-CAM relaxation, with a search for lower states, in our DFT code, 11 runs (48 atoms): 588 to 6,850 s each on 8 vCPUs (AMD EPYC, Intel Xeon).", "DD-RSH-CAM band edges of the host in our DFT code, 2 runs (8 atoms): 22 to 24 s each on 16 vCPUs (Intel Xeon).", "DD-RSH-CAM relaxation of the host's own cell in our DFT code (8 atoms): 32 s on 8 vCPUs (Intel Xeon).", "HSE06 single point of a reference in our DFT code, 2 runs (2 atoms): 19 to 35 s each on 8 vCPUs (AMD EPYC).", "r²SCAN single point, with a search for lower states, in our DFT code, 5 runs (48 atoms): 40 to 308 s each on 8 vCPUs (AMD EPYC, Intel Xeon).", "r²SCAN single point of a reference in our DFT code, 2 runs (2 atoms): 3 to 6 s each on 8 vCPUs (AMD EPYC).", "G₀W₀ of the host in our DFT code (8 atoms): 21 s on 16 vCPUs (Intel Xeon).", "G₀W₀ of a doped supercell in our DFT code (48 atoms): 97 s on 16 vCPUs (AMD EPYC)."]}